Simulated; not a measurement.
{"formula": "TiTaNbW", "space_group": "Cmm2", "property": "magnetic ground state among collinear orders", "method": {"name": "r²SCAN", "program": "dft", "known_error": "On metals with no moment on V to Ni or in an f shell in our tests, it told rightly whether a magnet has a net moment or is an antiferromagnet in 4 of 7, gave moments to 7 of 18 that have no magnetic order, and made weak magnets' moments several times too large. Its competing phases and elements may have used any of our builds. Put on one zero, their energies agreed within 0.13 meV per atom in nine of ten, but about one magnetic run in fifty ended in another state."}, "notes": ["The moments are spins alone, and a site's is that within a sphere whose radius is about 0.4 of its atom's shortest bond.", "The values with spin–orbit coupling rest on a further run, with no atom moved and the spins started along c. All the others leave it out."], "caution": "Some of these results are doubtful; see the notes after them.", "structure": {"cell": {"a": 3.239, "b": 4.564, "c": 9.284}, "sites": [["Ti", "2a", 0, 0, 0], ["Ta", "2a", 0, 0, 0.479], ["Nb", "2b", 0, 0.5, 0.7396], ["W", "2b", 0, 0.5, 0.236]], "relaxed_in": "r²SCAN", "starting_structure": "a calculated one from the Alexandria database"}, "values": {"magnetic_order": "antiferromagnetic", "kind_of_order_is_decided_in_this_method": true, "net_moment_μB_per_formula_unit": 0.0, "site_moments_μB": {"Ti": [0.42, -0.42]}, "with_spin_orbit": {"sizes_of_spin_moments_μB": {"Ti": 0.42}}, "without_it_on_the_same_k_points": {"sizes_of_spin_moments_μB": {"Ti": 0.42}}, "list_of_orders": [{"order": "the ground state's order (spins opposed in half of the Ti–Ti pairs at 2.80 Å and none at 9.25 Å)", "energy_meV_per_magnetic_atom": -5.0}, {"order": "parallel spins (0.3 μB on Ti)", "energy_meV_per_magnetic_atom": -4.5}, {"order": "spins opposed in none of the Ti–Ti pairs at 2.80 Å and all at 9.25 Å (0.3 μB on Ti)", "energy_meV_per_magnetic_atom": -3.0}, {"order": "no moments", "energy_meV_per_magnetic_atom": 0}]}, "ground_state": {"method": "r²SCAN", "program": "dft", "energy_above_hull_meV_per_atom": 68}, "notes_on_the_results": {"notes": ["By their coarse meshes of k-points, the list's energies can be several meV off.", "Spins are opposed in half of the Ti–Ti pairs at 2.80 Å and in all at 3.24 Å. The spins form alternating (110) layers, 2.6 Å apart. DFT often gives a metal weak moments that the real one lacks, so this one's may not be real.", "This is the lowest state found from 12 collinear starts. The list's distances and energies, per Ti, are from rougher runs with fewer k-points, on the structure relaxed from parallel spins. With the two compared states relaxed and with the full k-points, this state lies 6.0 meV per Ti below parallel spins.", "In its magnetic order, a distortion strains the crystal by up to 0.9%, which is averaged out in the structure that is given."]}}